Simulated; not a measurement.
{"formula": "ZrTe2Br2", "space_group": "C2/m", "property": "refractive index and optical absorption", "method": {"name": "r²SCAN+rVV10 by independent particles, moved to HSE06's gap, without excitons, local fields, phonons or spin–orbit coupling", "program": "dft", "known_error": "In our tests on 54 crystals with direct gaps over 1.2 eV, it missed the refractive index measured below the gap by 3% on average, while Abbe numbers were about a quarter too high, and absorption near the edge was often only half the measured."}, "notes": ["Local fields would lower the index and the absorption most for light polarised perpendicular to its layers. In our tests on four layered semiconductors, that index less the one within the layers was 0.2 to 0.6 too high, so a large birefringence may be half the real one, and a small one many times too small or of the wrong sign. If p, d or f levels of Te form a band edge, spin–orbit coupling mixes them, which can brighten a weak or forbidden transition, though not one that parity forbids, and can shrink the spread between polarisations.", "Coordinates of k are in the reciprocal axes of the conventional cell."], "caution": "The crystal's structure or ground state is in some doubt; see the notes after the results.", "values": {"refractive_index_at_long_wavelengths": 2.92, "electronic_permittivity": 8.61, "refractive_index_at_589_nm": 3.96, "refractive_index_at_589_nm_by_polarisation": {"at 52° from a": 3.07, "along b": 3.34, "at 28° from c": 5.48}, "birefringence_at_long_wavelengths": 0.668, "birefringence_at_589_nm": 2.404, "abbe_number": null, "onset_of_direct_absorption_at_1_per_μm_eV": 1.46, "onset_above_band_gap_eV": 0.73, "onset_of_direct_absorption_at_10_per_μm_eV": 2.05, "direct_absorption_at_589_nm_per_μm": 25, "efficiency_of_an_ideal_solar_cell_0.5_μm_thick_by_direct_absorption_percent": 13.5}, "structure": {"cell": {"a": 6.956, "b": 13.037, "c": 7.446, "beta": 114.06}, "sites": [["Zr", "4g", 0, 0.1443, 0], ["Te", "4i", 0.1361, 0, 0.3476], ["Te", "4i", 0.3609, 0, 0.1261], ["Br", "8j", 0.2181, 0.2171, 0.767]], "relaxed_in": "r²SCAN+rVV10", "starting_structure": "a calculated one, made by putting other elements into a structure from the Materials Project or the Crystallography Open Database and relaxing it with the learned potential PET-OMat"}, "ground_state": {"method": "r²SCAN+rVV10", "program": "dft", "energy_above_hull_meV_per_atom": 30, "magnetic_order": "none"}, "notes_on_the_results": {"notes": ["Every transition is moved up by 0.40 eV, which makes the least direct gap 0.82 eV, as in HSE06. The band gap in HSE06 is 0.73 eV, and without phonons nothing is absorbed between the two.", "The transition across r²SCAN+rVV10's least direct gap, at a point near k = (0.49, 0, −0.52), is weak: its Kane energy 2|p|²/m is 0.03 eV, as a mean over polarisations. The first transition at that point whose mean Kane energy is 1 eV or more lies 1.93 eV higher.", "Direct absorption that is under 1 per μm, but can still matter in a thick piece, begins at the least direct gap of 0.82 eV.", "Some polarisation reaches 1 per μm at 1.33 eV, and at 1.61 eV all of them do, a spread of 0.28 eV. The first polarisation lies perpendicular to the ab plane and the last at 14° from c, 39° apart.", "Up to 8 eV, the mean ε₂, smoothed by 0.1 eV, has peaks of 6.8 at 2.2 eV, 11 at 3.0 eV, 9.2 at 3.8 eV and 5.0 at 7.9 eV.", "Light of 589 nm lies above the direct gap, so the index there is the real part of a complex one, which we haven't tested and which can change fast with the wavelength. The mean index doesn't rise from 656 nm to 486, where it is 3.57 and 3.50, so it has no Abbe number.", "The mean indices, the absorption, its onsets and the efficiency are from n and k averaged over the three principal polarisations, whose permittivities are the eigenvalues of the complex tensor. The electronic permittivity is the mean of those eigenvalues in the static limit, and so needn't be the mean index squared. At 589 nm the three polarisations have indices of 3.08, 3.34 and 5.48, and coefficients 4πk/λ of 17, 7.5 and 52 per μm. The onsets that are given for single polarisations are for linear ones, which needn't be these. Where the polarisations differ much, a real film or powder can be far from their mean, depending on its grains' size and orientation.", "Sunlight (AM1.5G) offers 59.0 mA/cm² above the band gap of 0.73 eV, of which a film 500 nm thick on a mirror, with no reflection at its front, absorbs 33.6 by direct transitions. With only the radiative loss of a perfect absorber with that gap, a film's efficiency would be 13.5%.", "The onsets share the error of HSE06's gap. In our tests on 27 semiconductors to which it gave under 1 eV, HSE06 missed the measured gap by 0.2 eV on average.", "The remaining notes are on the crystal's structure and ground state.", "In r²SCAN+rVV10, a gap as narrow as this crystal's is often half the real one, or less."]}, "run_times": {"this_property": ["HSE06 single point with band energies (10 atoms, 60 k-points, bands at 6 k-points): 33 s on 16 vCPUs (Intel Xeon).", "r²SCAN+rVV10 single point with independent-particle optics (10 atoms, 108 k-points, 123 bands, k·p interpolation between the k-points): 84 s on 4 vCPUs (Intel Xeon).", "r²SCAN+rVV10 single point with independent-particle optics (10 atoms, 108 k-points, 1 k-point for the optics, 24 empty bands): 83 s on 4 vCPUs (Intel Xeon).", "Together these used 20 vCPU-minutes."]}}